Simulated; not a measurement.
{"formula": "PaAs2", "space_group": "P4/nmm", "property": "optical response and colour of a metal", "method": {"name": "r²SCAN", "program": "dft", "known_error": "In our tests on 21 metals, its reflectance near 633 nm missed the measured one by 4 percentage points in the median, but by 19 to 28 in copper, TiN and AuAl₂, and in an earlier test by 38 in VN."}, "notes": ["The spectrum is that of independent particles, without local fields or spin–orbit coupling. The free electrons' damping isn't calculated, but taken as 0.1 eV. The transitions between bands are smeared by 0.1 eV, and their lifetimes, which would smooth peaks and dips, are left out.", "A reflectance is a flat surface's at normal incidence, and the colour is that of its mirror reflection in daylight. They and ε are means over polarisations. The film is free-standing and has that mean ε, and the sunlight is AM1.5G. The sphere is far smaller than the wavelength, and a value for a range is a mean over photon energy.", "Correlation, which makes the electrons of a narrow f band heavier, is left out, so the real plasma energies are probably lower. r²SCAN misplaces the f levels of Pa, so the transitions from or to them are unreliable.", "The lowest plasmon is taken as the first energy at which ε₁ rises through zero with an ε₂ under 2, or under 5 if that zero is sharp. The strongest peak of energy loss can lie far higher. Over 8 eV ε₁ often grazes zero, so the plasmon can be many eV wide, and another zero could have counted. Its energy hasn't been tested against measurement.", "The remaining notes are on the crystal's structure and ground state.", "Few compounds of Pa have been made, so a missing competing phase is likelier than usual.", "DFT can miss strong correlation in the 5f bands of protactinium, so the real states at the Fermi level may be quite different."], "structure": {"origin_choice": 2, "cell": {"a": 4.007, "c": 8.165}, "sites": [["Pa", "2c", 0.25, 0.25, 0.2785], ["As", "2a", 0.75, 0.25, 0], ["As", "2c", 0.25, 0.25, 0.6385]], "relaxed_in": "r²SCAN", "starting_structure": "a calculated one from the Materials Project"}, "values": {"unscreened_plasma_energy_of_free_electrons_eV": 3.77, "least_unscreened_plasma_energy_over_polarisations_eV": 1.43, "polarisation_of_plasmon_and_onset": "across c", "lowest_plasmon_eV": 17.84, "interband_onset_eV": null, "reflectance_percent": {"450 nm": 52, "550 nm": 58, "633 nm": 53, "650 nm": 53}, "permittivity_at_633_nm": {"ε1": 13, "ε2": 26}, "interband_ε2": {"0.5 eV": 21, "0.75 eV": 17, "1 eV": 16, "1.25 eV": 16, "1.5 eV": 18, "2 eV": 27, "3 eV": 15, "5 eV": 10}, "colour_CIELAB": {"L*": 80, "a*": -5, "b*": 4, "C*": 6}, "sunlight_absorbed_by_an_opaque_piece_percent": 47, "daylight_through_a_10_nm_film_percent": 15, "width_of_hyperbolic_range_eV": 0.0, "absorption_of_a_small_sphere_in_water_um2_per_um3": {"400 to 700 nm": 12, "700 to 1350 nm": 4.2}, "mean_interband_ε2_from_800_to_2500_nm": 17}, "ground_state": {"method": "r²SCAN", "program": "dft", "energy_above_hull_meV_per_atom": 0, "magnetic_order": "none"}, "notes_on_the_results": {"notes": ["The free electrons' plasma energy is 3.77 eV (4.5 across c and 1.4 along c). The plasmon is given for light polarised across c, where the crystal conducts best. That polarisation's ε₁ first rises through zero at 0.94 eV, but with an ε₂ of 19 that is too damped to count as a plasmon. The lowest zero that is sharp, or has little loss, is the plasmon at 17.84 eV.", "Up to 8 eV, the mean ε₂ of the transitions between bands has local peaks of 30 at 2.2 eV and 13 at 5.9 eV. For light polarised across c, the ε₂ of the transitions between bands is already over 1 at 0.3 eV, the lowest energy that is looked at, so no onset is given. A clear window, in which it stays under 1 just above the plasmon, is looked for only where the plasmon lies under 5 eV.", "The absorption of a small sphere of it in water has no strong, clear peak between 0.5 and 5 eV, but rises to 40 μm² per μm³ by 5 eV. The sphere's plasmon needs ε₁ near −3.5 and a small ε₂.", "From 2.28 eV to 4.00 eV, ε₁ is negative for one polarisation and positive for another, and that is the widest of several such stretches. But to count as hyperbolic it has to be larger in size than ε₂ in both, and no such range is 0.05 eV wide. Within that stretch it comes nearest at 3.68 eV, where ε is −2.9 + 11i across c and 6.4 + 11i along c."]}, "run_times": {"this_property": ["r²SCAN single point with independent-particle optics (6 atoms, 486 k-points, 62 empty bands): 8.1 min on 4 vCPUs (AMD EPYC)."]}}